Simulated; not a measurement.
{"formula": "MgGa2TeSe6", "space_group": "C2/c", "property": "Bader charges", "method": {"name": "r²SCAN+rVV10, with Bader's analysis of the density", "program": "our DFT code", "known_error": "In our tests on over 100 crystals, our DFT code's and VASP's mean charges of an element differed by 0.01 e in the median, and by about 0.3 e at most, in perchlorates, where our DFT code's match a calculation with all the electrons."}, "notes": ["Sites are numbered by element in the order of the structure's list, and are given only where an element's atoms differ by 0.05 e or more.", "A Bader charge is not an oxidation state: in a salt it's usually smaller, and in an alloy it also counts how the atoms share the space.", "Our own script averages the atoms' charges, and gives any maximum of the density on a bond between two like atoms of a non-metal or metalloid to those atoms.", "The values leave out spin–orbit coupling.", "The remaining notes are on the crystal's structure and ground state.", "Without spin–orbit coupling, a narrow gap in r²SCAN+rVV10 of a compound of Sb, Te, Hg or Tl can be too wide as well as too narrow."], "values": {"mean_charges_e": {"Mg": 1.67, "Ga": 1.09, "Te": 0.93, "Se": -0.8}, "charges_of_unlike_sites_e": {"Se1": -0.82, "Se2": -0.75, "Se3": -0.82}, "mean_basin_volumes_Å3": {"Mg": 6.2, "Ga": 14.3, "Te": 24.4, "Se": 31.6}}, "structure": {"cell": {"a": 13.027, "b": 11.183, "c": 7.073, "beta": 104.98}, "sites": [["Mg", "4e", 0, 0.1032, 0.25], ["Ga", "8f", 0.195, 0.4082, 0.2412], ["Te", "4e", 0, 0.7384, 0.25], ["Se", "8f", 0.1077, 0.0891, 0.6351], ["Se", "8f", 0.131, 0.4287, 0.5275], ["Se", "8f", 0.1425, 0.2151, 0.1125]], "relaxed_in": "r²SCAN+rVV10", "starting_structure": "a calculated one from the Alexandria database"}, "ground_state": {"method": "r²SCAN+rVV10", "program": "our DFT code", "energy_above_hull_meV_per_atom": 79, "magnetic_order": "none"}, "run_times": {"this_property": ["Our DFT code, r²SCAN+rVV10 single point with Bader charges (20 atoms, 90 k-points): 24 s on 16 vCPUs (AMD EPYC)."]}}